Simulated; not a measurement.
{"formula": "Sc3Co8In", "space_group": "P3m1", "property": "relaxed structure and formation energy", "method": {"name": "r²SCAN", "program": "dft", "known_error": "On magnetic metals in our tests, it missed measured formation enthalpies by 0.08 eV per atom and volumes by 2% on average. Its competing phases and elements may have used any of our builds. Put on one zero, their energies agreed within 0.13 meV per atom in nine of ten, but about one magnetic run in fifty ended in another state."}, "notes": ["A learned potential took the relaxation's first steps, and DFT finished it. No distortion of lower symmetry was looked for, except any that an order of spins or orbitals brings, so the crystal may be unstable against one.", "The hull is built from a list of measured and predicted phases of these elements, in the same method. Most of those were relaxed by a learned potential and then loosely by DFT, which in a few left the potential's cell as it was.", "In our tests the cohesive energies of 22 transition metals missed by 0.4 eV per atom on average, and a compound carries its elements' errors in proportion.", "The states at the Fermi level are averaged over about 0.1 eV.", "A label such as Sc1 counts that element's sites, in the structure's order.", "The formation energy is relative to hcp Sc (ferromagnetic in r²SCAN, unlike the real metal; the moments lower that metal by about 40 meV per Sc atom), ferromagnetic fcc Co (lower in r²SCAN than its usual form) and tetragonal In.", "Our list of phases has no other structure of this formula, so none was compared.", "r²SCAN puts the magnetic metals Cr, Fe and Co too low in energy beside many of their compounds, so one that has been made can seem unstable, most of all where that element is among its competing phases. In our tests, the formation energies of CoSb, Co₂P, Zr₂Co, HfCo₂, FeGe, FeSi and Cr₃Si lay about 0.1 to 0.2 eV per atom above measured ones, but those of Pt's alloys with Cr or Fe (CrPt₃, FePt, FePt₃ and Fe₃Pt) lay about as far below.", "r²SCAN can give a metal moments that are too large, or that the real one lacks, and can choose the wrong order."], "values": {"formation_energy_eV_per_atom": -0.229, "energy_above_hull_meV_per_atom": 3, "cohesive_energy_eV_per_atom": 4.59, "band_gap_eV": 0.0, "states_at_fermi_level_per_eV_per_atom": 0.91, "unenhanced_sommerfeld_coefficient_mJ_per_K2_per_mol_of_atoms": 2.14, "density_g_per_cm3": 7.24, "volume_Å3_per_atom": 13.78, "magnetic_order": "ferromagnetic", "kind_of_order_is_decided_in_this_method": true, "net_moment_μB_per_formula_unit": 11.11, "dimensions_of_bonding": 3, "is_polar": true, "nearest_neighbours_Å": {"Co–Co": 2.41, "Sc–Co": 2.82, "Co–In": 2.85}, "neighbours": {"Sc1": "12 Co (3 at 2.84, 3 at 2.87 and 6 at 2.89 Å), 3 In at 2.96 Å and 1 Sc at 3.07 Å", "Sc2": "12 Co (3 at 2.84, 6 at 2.85 and 3 at 2.88 Å) and 4 Sc (3 at 3.01 and 1 at 3.07 Å)", "Sc3": "12 Co (6 at 2.82, 3 at 2.87 and 3 at 2.94 Å), 1 In at 2.98 Å and 3 Sc at 3.01 Å", "Co1": "6 Co (3 at 2.43 and 3 at 2.48 Å) and 6 Sc (3 at 2.84 and 3 at 2.87 Å) [icosahedron]", "Co2": "6 Co (3 at 2.45 and 3 at 2.51 Å), 3 Sc at 2.84 Å and 3 In at 2.85 Å [icosahedron]", "Co3": "6 Co at 2.41 to 2.45 Å, 5 Sc (2 at 2.85, 2 at 2.89 and 1 at 2.94 Å) and 1 In at 2.89 Å [icosahedron]", "Co4": "6 Co at 2.42 to 2.51 Å, 4 Sc (2 at 2.82, 1 at 2.87 and 1 at 2.88 Å) and 2 In at 2.88 Å [icosahedron]", "In": "12 Co (3 at 2.85, 6 at 2.88 and 3 at 2.89 Å) and 4 Sc (3 at 2.96 and 1 at 2.98 Å)"}, "lowest_mixture_of_other_formulas": [{"formula": "ScCo2", "space_group": "Fd-3m", "share_of_atoms": 0.444, "formation_energy_eV_per_atom": -0.275, "structure_is_from": "the Materials Project"}, {"formula": "Co", "share_of_atoms": 0.333}, {"formula": "Sc11Co4In9", "space_group": "Cmmm", "share_of_atoms": 0.222, "formation_energy_eV_per_atom": -0.494, "structure_is_from": "Alexandria"}], "energy_above_that_mixture_meV_per_atom": 3}, "structure": {"cell": {"a": 4.852, "c": 8.108}, "sites": [["Sc", "1a", 0, 0, 0], ["Sc", "1a", 0, 0, 0.3788], ["Sc", "1b", "1/3", "2/3", 0.5133], ["Co", "1c", "2/3", "1/3", 0.4382], ["Co", "1c", "2/3", "1/3", 0.9458], ["Co", "3d", 0.4989, 0.5011, 0.1934], ["Co", "3d", 0.8341, 0.1659, 0.6901], ["In", "1b", "1/3", "2/3", 0.8814]], "relaxed_in": "r²SCAN", "before_relaxation": {"source": "a calculated one from the Alexandria database", "space_group": "P3m1", "cell": {"a": 4.857, "c": 8.041}, "sites": [["Sc", "1a", 0, 0, 0], ["Sc", "1a", 0, 0, 0.3741], ["Sc", "1b", "1/3", "2/3", 0.5128], ["Co", "1c", "2/3", "1/3", 0.4345], ["Co", "1c", "2/3", "1/3", 0.9393], ["Co", "3d", 0.4969, 0.5031, 0.1916], ["Co", "3d", 0.8355, 0.1645, 0.6879], ["In", "1b", "1/3", "2/3", 0.8795]]}}, "notes_on_the_results": {"notes": ["The relaxed crystal is itself among the listed phases, one from Alexandria."]}, "run_times": {"relaxation_and_ground_state": ["The learned potential PET-OMat, first guess at the structure, which DFT may not use (12 atoms): 11 s on 4 vCPUs (AMD EPYC).", "r²SCAN single point, 2 runs (12 atoms, spin-polarised): 37 s (75 k-points) and 1.7 min (320 k-points, light settings) on 4 vCPUs.", "r²SCAN single point (12 atoms, 320 k-points, spin-polarised, light settings): 1.8 min on 16 vCPUs (AMD EPYC).", "r²SCAN relaxation (12 atoms, 288 k-points, spin-polarised, 10 steps): 2.9 min on 4 vCPUs (Intel Xeon 6975P-C).", "r²SCAN relaxation, 3 runs (spin-polarised): from 18 s (12 atoms, 288 k-points, 2 steps) to 41 s (24 atoms, 144 k-points, 5 steps) on 16 vCPUs (AMD EPYC), summing to 98 s.", "r²SCAN single point, 8 runs (12 atoms, 320 k-points, light settings): from 17 s to 47 s (spin-polarised) on 4 vCPUs (AMD EPYC), summing to 4.7 min.", "r²SCAN single point, 17 runs (spin-polarised): from 14 s (12 atoms, 384 k-points, light settings) to 2.1 min (24 atoms, 192 k-points, light settings) on 16 vCPUs, summing to 12 min.", "r²SCAN single point, with its SCF unconverged (12 atoms, 320 k-points, spin-polarised, light settings): 5.8 min on 4 vCPUs (AMD EPYC).", "r²SCAN single point with band energies (12 atoms, 600 k-points, bands at 161 k-points, spin-polarised): 2.6 min on 4 vCPUs (Intel Xeon 6975P-C).", "Together these used 5.3 vCPU-hours."]}}